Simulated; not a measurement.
{"formula": "Zr2CuGeSi3", "space_group": "Cmcm", "property": "orbital make-up of the electronic states", "method": {"name": "r²SCAN, with Löwdin's projections of the states", "program": "our DFT code", "known_error": "In our tests on 61 crystals, our DFT code and VASP agreed within 0.05 eV on a centre and 1 point on a share nine times in ten, but another choice of orbitals often changes a share by 10 to 60% of itself, and typically moves a centre by 0.1 eV, or by 0.3 for an early metal's d and 0.7 for a metal's p."}, "notes": ["Our DFT code projects the states on free atoms' orbitals, made orthogonal by Löwdin's method, and our own script averages over energy, so counts and shares are approximate.", "A shell's centre is the mean energy of the middle 80% of its filled states, over all its element's atoms, and its marks are the means around their 10% and 90% points. Its count includes its share of the bonds, so a formally empty shell has one too.", "Energies are from the Fermi level, and states are counted down to −12 eV, or −17 for Zr 4d, Ge 4s, Ge 4p and Si 3p. A shell may have gaps between its marks, so its centre is a mean and needn't be a level. Weight in a distant band can pull a mark far out, and the centre too.", "Densities of states are of both spins, and are converged to about 5%, except beside narrow peaks and in dips. Those at the Fermi level are averaged over about 0.1 eV, so beside a steep edge they take in its tail.", "The rest of the states lies in shells that aren't named, such as most elements' outer s, or in no orbital, as between the atoms. Most metals' empty p shells aren't projected on, so their neighbours' counts and shares take in part of that weight."], "values": {"filled_shells": {"Zr 4d": {"electrons_per_atom": 3.3, "centre_eV": -2.52, "lower_mark_eV": -7.1, "upper_mark_eV": -0.5}, "Cu 3d": {"electrons_per_atom": 9.7, "centre_eV": -3.67, "lower_mark_eV": -4.9, "upper_mark_eV": -2.2}, "Ge 4s": {"electrons_per_atom": 1.3, "centre_eV": -8.8, "lower_mark_eV": -11.5, "upper_mark_eV": -4.1}, "Ge 4p": {"electrons_per_atom": 2.8, "centre_eV": -3.53, "lower_mark_eV": -8.4, "upper_mark_eV": -1.2}, "Si 3p": {"electrons_per_atom": 2.9, "centre_eV": -3.44, "lower_mark_eV": -7.6, "upper_mark_eV": -1.0}}, "states_at_the_fermi_level_per_eV_per_atom": 0.27, "mean_states_per_eV_per_atom_in_ranges_from_the_fermi_level": {"−1.5 to 0 eV": 0.45, "−0.3 to 0 eV": 0.34, "0 to 0.3 eV": 0.19, "0 to 1.5 eV": 0.28}, "shares_at_the_fermi_level_percent": {"Zr 4d": 52, "Si 3p": 28, "Ge 4p": 7, "Cu 3d": 5, "Ge 4s": 1, "the rest": 7}, "states_at_the_fermi_level_per_eV_per_atom_of_its_element": {"Zr 4d": 0.49, "Cu 3d": 0.099, "Ge 4s": 0.015, "Ge 4p": 0.13, "Si 3p": 0.17}}, "structure": {"cell": {"a": 3.72, "b": 33.154, "c": 3.701}, "sites": [["Zr", "4c", 0, 0.0467, 0.25], ["Zr", "4c", 0, 0.3223, 0.25], ["Cu", "4c", 0, 0.75, 0.25], ["Ge", "4c", 0, 0.6127, 0.25], ["Si", "4c", 0, 0.205, 0.25], ["Si", "4c", 0, 0.4768, 0.25], ["Si", "4c", 0, 0.887, 0.25]], "relaxed_in": "r²SCAN", "starting_structure": "a calculated one, made by putting other elements into a structure from the Materials Project or the Crystallography Open Database and relaxing it with the learned potential PET-OMat"}, "ground_state": {"method": "r²SCAN", "program": "our DFT code", "energy_above_hull_meV_per_atom": 14, "magnetic_order": "none"}, "notes_on_the_results": {"notes": ["Within 1.5 eV of the Fermi level the density of states, per eV and atom and averaged over about 0.1 eV, is highest (0.64) at the lower end of that range. Within 1.5 eV of the Fermi level it is lowest (0.14) at +0.30 eV."]}, "run_times": {"this_property": ["Our DFT code, r²SCAN single point with density of states (14 atoms, 10×10×10 k-mesh, 18×18×18 k-mesh for the density of states): 1.8 min on 16 vCPUs (AMD EPYC)."]}}